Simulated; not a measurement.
{"formula": "NaZnPO4", "space_group": "P2_1/c", "property": "point defect", "of": {"defect": "Mn on Zn's site"}, "method": {"name": "r²SCAN supercell at one k-point, searched from several starting structures in PBEsol, corrected for its size, and set against HSE06's band edges", "program": "VASP 6.6.1, with our DFT code for the band edges and the permittivity, and pydefect 0.10.1 for the correction", "known_error": "Twenty-nine levels of Ti to Cu, nearly all in tetrahedral semiconductors, were 0.2 eV from measured ones on average, but both in gaps of over 3.5 eV were 0.8 too high; formation energies were 0.5 eV off for Schottky and Frenkel pairs, nearly all in halides, and a like calculation of neutral oxygen vacancies was 0.8 eV off."}, "notes": ["Charges from +3 to −1 were calculated, in a supercell of 112 atoms whose images lie 12.4 Å apart. There, at one mean-value k-point, away from Γ, VASP relaxed 30 defect structures with PBEsol, and then, with r²SCAN, the best at each charge that the defect held. A relaxation stops, often at its first step in the second functional, once it is predicted to gain under 4 meV more in the first or 8 meV in the second, and that gain is counted. One that runs out of steps may have up to 50 meV left. The size correction (after Kumagai and Oba) uses a static permittivity of 4.7 to 5.8 by axis.", "The remaining notes are on the crystal's structure and ground state.", "The gap in r²SCAN is typically 20 to 30% too narrow, by our tests."], "caution": "Some of these results are doubtful; see the notes after them.", "values": {"host_band_gap_eV": 5.87, "stable_charges": [2, 1, 0], "transition_levels": [{"charges": "+2/+1", "above_valence_band_eV": 0.2, "below_conduction_band_eV": 5.67}, {"charges": "+1/0", "above_valence_band_eV": 1.69, "below_conduction_band_eV": 4.18}], "formation_energy_with_fermi_level_at_valence_band_top_eV": {"+2": -1.67, "+1": -1.47, "0": 0.22}, "formation_energy_with_fermi_level_in_mid_gap_eV": 0.22, "growth_for_these_energies": {"favours_the_defect": "most", "chemical_potentials_from_elements_at_0_K_eV": {"Mn": -0.76, "Zn": 0.0}, "in_equilibrium_with": ["solid NaMnPO₄ from the Materials Project"]}, "unpaired_electrons": {"+2": 3, "+1": 4, "0": 5}, "capture_of_a_carrier": {"charge_before": 1, "captures": "electron", "zero_phonon_line_eV": 4.18, "relaxation_energy_eV": 1.54, "mean_phonon_energy_meV": 84, "huang_rhys_factor": null, "classical_barrier_to_nonradiative_capture_eV": 1.13, "emission_peak_if_radiative_eV": 2.64, "emission_width_at_300_K_eV": 0.88}}, "structure": {"cell": {"a": 5.201, "b": 9.957, "c": 8.991, "beta": 124.95}, "sites": [["Na", "4e", 0.2007, 0.1164, 0.4841], ["Zn", "4e", 0.3019, 0.6699, 0.5068], ["P", "4e", 0.4202, 0.0983, 0.2195], ["O", "4e", 0.1126, 0.1265, 0.202], ["O", "4e", 0.3055, 0.6441, 0.087], ["O", "4e", 0.4164, 0.1745, 0.0701], ["O", "4e", 0.4724, 0.553, 0.714]], "relaxed_in": "r²SCAN", "starting_structure": "a calculated one from the Materials Project"}, "ground_state": {"method": "r²SCAN", "program": "our DFT code", "energy_above_hull_meV_per_atom": 0, "magnetic_order": "none"}, "notes_on_the_results": {"notes": ["Aligned by the mean electrostatic potential, HSE06's valence-band top lies 0.89 eV below r²SCAN's, and its conduction-band bottom 0.39 eV above r²SCAN's, whose gap is 4.58 eV with the supercell's settings. Unless it is said below, a deep level stays put while those edges move, so its depth changes by that edge's shift.", "At a charge of +2, with three unpaired electrons and 93% of the atoms' spin on one Mn, it has 4 O at 1.79 to 1.83 Å, where Zn had 4 O at 1.93 to 1.98 Å. At a charge of +1, with four unpaired electrons and 96% of the atoms' spin on one Mn, it has 4 O at 1.87 to 1.91 Å, where Zn had 4 O at 1.93 to 1.98 Å. At a charge of 0, with five unpaired electrons and 96% of the atoms' spin on one Mn, it has 4 O at 2.01 to 2.07 Å, where Zn had 4 O at 1.93 to 1.98 Å.", "At a charge of +1 the defect can capture an electron from the conduction-band bottom, which frees 4.18 eV. The atoms then move, by 4.4 amu^½ Å in mass-weighted distance, and give 1.54 eV to phonons, so the emission peaks at 2.64 eV. Of that relaxation, 0.39 eV is the correction for the cell's size, mostly for the ions' polarisation beyond it. The motion and its forces are only those within the cell. By the forces that set off that motion, the phonons' mean energy is 84 meV, and so the Huang–Rhys factor is 18. That makes the band 0.85 eV wide at half its height in the cold, and 0.88 eV at 300 K. The two states' parabolas cross 1.1 eV up, which is the classical barrier to capture without light. Any error in HSE06's gap passes into these energies. Stiff modes rule the phonons' mean energy, and far softer ones the atoms' motion, so that Huang–Rhys factor can't be trusted. This isn't the light of a transition within Mn's own d or f shells, which wasn't calculated. In our tests in GaN, this method's emission peaks were 0.15 to 0.9 eV too low.", "At a charge of −1 at least one starting structure didn't settle, or rearranged the whole cell, and is left out. Where Mn has a partly filled d or f shell, its levels are less sure, since r²SCAN misplaces such a shell. That near the valence-band top, and at so high a charge, (+2/+1) may not lie in the gap at all, given the error of the correction for the cell's size.", "With the Fermi level at the valence-band top, the formation energy is 10.19 eV at a charge of −1. By these runs that charge is never stable, and in a larger cell the defect may not keep it.", "O₂ is taken as no richer than at 1000 K and 1 bar, and all else is at 0 K. Elemental Mn is taken as antiferromagnetic, body-centred cubic δ-Mn. That came out below α-Mn, the real form at room temperature, in the collinear magnetic orders that we calculated. With the Fermi level less than 1.47 eV above the valence-band top its energy is below zero, so it would form until it had pushed the Fermi level back.", "The level (+2/+1) lies inside r²SCAN's own valence band, and would leave the gap if it moved with that edge to HSE06's. By this method, the last hole at a charge of +2 is bound hardly more deeply, if at all, than one that traps itself in the perfect crystal, which gains 0.78 eV with its self-interaction avoided. So it may belong or pass to the host, and that charge may not be stable. Only the nearest neighbours are listed, so longer bonds may be left out. HSE06 often makes so wide a gap too narrow, by a few tenths of an eV or, in the widest, by over 2 eV, so levels may lie further from one edge or both than is given, and one just inside the true gap may be missed. The edges' error also passes into the formation energies of charged states, and of those with a shallow or localised carrier.", "Another form of this crystal is 1 meV per atom lower, so this one may be unstable to a distortion that this supercell can't hold."]}, "run_times": {"this_property": ["Our DFT code, r²SCAN single point (28 atoms, 24 k-points): 13 s on 4 vCPUs (AMD EPYC).", "Our DFT code, HSE06 single point with band energies (28 atoms, 12 k-points, bands at 2 k-points): 97 s on 16 vCPUs (AMD EPYC).", "Our DFT code, r²SCAN single point with band energies (28 atoms, 72 k-points, bands at 4 k-points): 10 s on 16 vCPUs (AMD EPYC).", "Our DFT code, r²SCAN DFPT Γ-point phonons, permittivity and Born charges with their ground state (28 atoms, 24 k-points, further k-points of its own for the field's response): 45 s on 16 vCPUs (AMD EPYC).", "pydefect, finite-size charge corrections, 31 runs: 2 to 3 s each on 4 vCPUs, summing to 74 s.", "Its runs, timed or not, include those on the perfect crystal, and any on an element, but not those behind its hull of competing phases."]}}